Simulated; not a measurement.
{"material": "amorphous As₅₀S₅₀", "family": "infrared chalcogenide glasses", "design": {"base": "As", "second": "S", "second_percent": 50, "third": null, "third_percent": 0, "fourth": null, "fourth_percent": 0}, "nominal_atomic_percent": {"As": 50.0, "S": 50.0}, "method": "A learned potential (a NEP) cooled 6 melts of about 100 atoms (starting temperature 1200 K) at 0.7 K/ps, under 0.3 GPa, and another, PET-MAD, annealed them. r²SCAN+rVV10 then relaxed each glass's atoms and volume at 0 K. The melts were cooled under a load, which was chosen to bring six trial glasses near their measured densities. So fast a quench leaves more disorder than a real glass has, and the composition may really crystallise or unmix. VASP then calculated the cells in r²SCAN+rVV10 at one k-point, without spin. A cell counts as relaxed if no force is over 0.15 eV/Å. A learned potential proposes how the ions follow a strain or a field, and directions in which it slides are pinned. That can leave one cell's modulus a fifth too high. The moduli are Voigt's averages, an upper bound. Neighbours are counted within 0.4 Å of the sum of their covalent radii but not across four-membered rings, and their means are over the atoms. The mean bond length averages each kind of bond's median. The formation energy is from the elements' crystals and molecules, whose runs had their own cutoff and k-meshes, with no correction. The electrons' responses are plain r²SCAN's. The spectrum is of independent electrons on a finer mesh, with the empty bands raised by HSE06's shift. Tauc's line is fitted where α is 100,000 to 400,000 per cm. The index is at 1550 nm, from that spectrum alone. The index leaves out the defects' absorption, below the Tauc gap or under 0.25 eV in r²SCAN. A nearly gapless cell's index can be a fifth from the others'.", "check_against_measurements": {"summary": "Against measurements on chalcogenide films and glasses, this method's mean error, and its root-mean-square error in a change, were: density 3% low and 4% (32 cases, and 1 with no value); Young's modulus 14% low and 20% (32 cases); index 7% high and 11% (18 cases); dielectric constant κ 4% high and 24% (8 cases, and 2 with no value); Tauc gap 22% low and 29% (27 cases). Over amorphous materials of all sorts, they were 1% high and 2% for 50 bond lengths, and 1% high and 13% for 53 coordination numbers. Between like materials the Tauc gap did no better than predicting no change. There were too few cases to judge dielectric constant κ. No formation energy or thermal conductivity was compared.", "properties": {"density": {"bar": "met", "least_change_taken_as_resolved": "10%"}, "Young's modulus": {"bar": "missed, with an error in a change of 20%, against a bar of 13% and 44% for predicting no change", "least_change_taken_as_resolved": "22%"}, "refractive index": {"bar": "missed, with an error in a change of 11%, against a bar of 3.5% and 22% for predicting no change", "least_change_taken_as_resolved": "13%"}, "mean bond length": {"bar": "missed, with an error in a change of 2.7% among films, against a bar of 2% and 22% for predicting no change", "least_change_taken_as_resolved": "4%"}, "mean coordination number": {"bar": "missed, with an error in a change of 13% (15% among films), against a bar of 10% and 69% for predicting no change", "least_change_taken_as_resolved": "17%"}}, "failed": {"Tauc gap, between like materials": "an error in a change of 29%, against a bar of 9% and 24% for predicting no change"}}, "remarks": ["Tauc's line is fitted to the cells' mean r²SCAN spectrum of independent electrons, raised by that much, where α is 100,000 to 400,000 cm⁻¹."], "density_g_per_cm3": {"mean": 3.374, "standard_error": 0.019, "cells": 6}, "youngs_modulus_gpa": {"mean": 15.508, "standard_error": 0.961, "cells": 6}, "refractive_index": {"mean": 2.603, "standard_error": 0.015, "cells": 4}, "static_dielectric_constant": {"mean": 8.519, "standard_error": 0.102, "cells": 3}, "tauc_gap_ev": {"mean": 1.783, "standard_error": 0.054, "cells": 4}, "mean_coordination": {"mean": 2.5, "standard_error": 0.0, "cells": 6}, "mean_bond_length_angstrom": {"mean": 2.325, "standard_error": 0.001, "cells": 6}, "formation_energy_ev_per_atom": {"mean": -0.038, "standard_error": 0.004, "cells": 6}, "reuss_lower_bound_on_youngs_modulus_gpa": 13.001, "neighbours": {"As": {"As": {"number": 1.02, "median_distance_angstrom": 2.518}, "S": {"number": 1.987, "median_distance_angstrom": 2.276}}, "S": {"As": {"number": 1.987, "median_distance_angstrom": 2.276}}}, "spectrum": {"note": "Near and below the gap it includes the defect states that so fast a quench leaves.", "photon_energy_ev": [0.8, 1.3, 1.8, 2.3, 2.8, 3.3, 3.8, 4.3, 4.8], "epsilon_2": [0.0, 0.0, 0.195, 1.327, 3.333, 5.332, 7.051, 8.042, 8.659]}, "notes_on_the_results": {"remarks": ["Cell 2 gave no response to a field. The electrons didn't reach self-consistency.", "HSE06's highest filled and lowest empty levels at Γ, which may be a defect's, lie 1.73, 1.45, 2.08, 2.03 eV apart in the cells. It puts the six levels on each side of the gap 0.54 eV further apart, on average, than r²SCAN does.", "The cells' own indices are 2.630, 2.613, 2.609, 2.559, and those cells' mean density is 3.351 g/cm³."]}, "run_times": ["melt and quench on a learned NEP in LAMMPS, and an anneal on PET-MAD-S 1.6, 6 runs (100 atoms): 1,675 to 1,736 s each on 4 vCPUs (AMD EPYC).", "r²SCAN+rVV10 relaxation in VASP, 6 runs (100 atoms): 308 to 1,098 s each on 16 vCPUs (AMD EPYC, Intel Xeon).", "r²SCAN response to a field in VASP, 3 runs (100 atoms): 1,022 to 1,835 s each on 16 vCPUs (AMD EPYC, Intel Xeon).", "r²SCAN+rVV10 force constants in VASP, 3 runs (100 atoms): 373 to 433 s each on 16 vCPUs (AMD EPYC).", "r²SCAN+rVV10 elastic constants in VASP, 6 runs (100 atoms): 859 to 1,997 s each on 16 vCPUs (AMD EPYC, Intel Xeon).", "HSE06 levels in VASP, 4 runs (100 atoms): 149 to 229 s each on 16 vCPUs (AMD EPYC).", "r²SCAN optical spectrum in VASP, 4 runs (100 atoms): 409 to 986 s each on 16 vCPUs (AMD EPYC, Intel Xeon).", "r²SCAN response to a field in VASP, with no result: 3,885 s on 16 vCPUs (Intel Xeon)."]}